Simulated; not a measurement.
{"formula": "In2O3", "space_group": "Ia-3", "property": "electric field gradients and quadrupole couplings", "method": {"name": "r²SCAN", "program": "dft", "known_error": "In our tests on 74 crystals, 83 quadrupole couplings of various elements lay typically 10% from the measured ones, and within 25% four times in five, though small ones can be far off."}, "notes": ["The gradients are for atoms at rest. Vzz is the tensor's principal value of largest size. A coupling is the size of eQVzz/h, for the isotope's tabulated quadrupole moment Q (Stone, IAEA, INDC(NDS)-0833, 2021). A site's number counts its element's sites in the structure's order.", "Spin–orbit coupling is left out, which can move the gradients at and beside In. In our tests it moved some heavy elements' by next to nothing, and Bi's in Bi₂Se₃ by over half.", "The remaining notes are on the crystal's structure and ground state.", "The gap of an oxide of Zn, Cd, In or tetravalent Sn in r²SCAN is often half the real one."], "caution": "Some of these results are doubtful; see the notes after them.", "structure": {"cell": {"a": 10.158}, "sites": [["In", "8a", 0, 0, 0], ["In", "24d", 0.2839, 0, 0.25], ["O", "48e", 0.0954, 0.1401, 0.6321]], "relaxed_in": "r²SCAN", "starting_structure": "a measured one from the Crystallography Open Database"}, "values": {"sites": {"In1": {"Vzz_1e21_V_per_m2": 8.21, "asymmetry": 0.0, "Vzz_axis": "along ⟨111⟩", "isotope": "115In", "quadrupole_coupling_size_MHz": 153, "highest_NQR_line_MHz": 25.5}, "In2": {"Vzz_1e21_V_per_m2": 5.87, "asymmetry": 0.9, "Vzz_axis": "at 87° to its shortest bond (to O)", "isotope": "115In", "quadrupole_coupling_size_MHz": 110, "highest_NQR_line_MHz": 17.0}, "O": {"Vzz_1e21_V_per_m2": -2.38, "asymmetry": 0.32, "isotope": "17O", "quadrupole_coupling_size_MHz": 1.47, "highest_NQR_line_MHz": 0.433}}}, "ground_state": {"method": "r²SCAN", "program": "dft", "energy_above_hull_meV_per_atom": 0, "magnetic_order": "none"}, "notes_on_the_results": {"notes": ["By Löwdin's projections, In1's p orbital along the axis of Vzz holds 0.36 electrons, and the two across it 0.39 each on average; In2's p orbital along the axis of Vzz holds 0.37 electrons, and the two across it 0.39 each on average. These counts move charge from anions to cations, so they compare only between sites with like neighbours, and to about 0.03 electron. So small an imbalance says little about the gradient.", "Where the asymmetry is near 1, Vzz's sign and axis say little."]}, "run_times": {"this_property": ["r²SCAN single point with electric field gradients (40 atoms, 5×5×5 k-mesh): 8 s on 16 vCPUs (AMD EPYC).", "r²SCAN single point (40 atoms, 5×5×5 k-mesh): 18 s on 16 vCPUs (Intel Xeon).", "Together these used 6.9 vCPU-minutes."]}}